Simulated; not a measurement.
{"formula": "Y5Ag4In", "space_group": "P4/mmm", "property": "Bader charges", "method": {"name": "r²SCAN, with Bader's analysis of the density", "program": "our DFT code", "known_error": "In our tests on over 100 crystals, our DFT code's and VASP's mean charges of an element differed by 0.01 e in the median, and by about 0.3 e at most, in perchlorates, where our DFT code's match a calculation with all the electrons."}, "notes": ["Sites are numbered by element in the order of the structure's list, and are given only where an element's atoms differ by 0.05 e or more.", "A Bader charge is not an oxidation state: in a salt it's usually smaller, and in an alloy it also counts how the atoms share the space.", "Our own script averages the atoms' charges, and gives any maximum of the density on a bond between two like atoms of a non-metal or metalloid to those atoms.", "Electrons between the atoms, as in an electride, count as an atom's unless the density has a maximum there."], "values": {"mean_charges_e": {"Y": 1.57, "Ag": -1.59, "In": -1.47}, "charges_of_unlike_sites_e": {"Y1": 1.59, "Y2": 1.6, "Y3": 1.52}, "mean_basin_volumes_Å3": {"Y": 17.4, "Ag": 30.5, "In": 34.6}}, "structure": {"cell": {"a": 3.639, "c": 18.411}, "sites": [["Y", "1a", 0, 0, 0], ["Y", "2g", 0, 0, 0.1959], ["Y", "2g", 0, 0, 0.3914], ["Ag", "2h", 0.5, 0.5, 0.0973], ["Ag", "2h", 0.5, 0.5, 0.2939], ["In", "1d", 0.5, 0.5, 0.5]], "relaxed_in": "r²SCAN", "starting_structure": "a calculated one from the Alexandria database"}, "ground_state": {"method": "r²SCAN", "program": "our DFT code", "energy_above_hull_meV_per_atom": 7, "magnetic_order": "none"}, "run_times": {"this_property": ["Our DFT code, r²SCAN single point with Bader charges (10 atoms, 392 k-points): 19 s on 4 vCPUs (AMD EPYC)."]}}